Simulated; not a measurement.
{"formula": "MgP4", "space_group": "P2_1/c", "property": "point defect", "of": {"defect": "Ge on P's site", "site": ["P", "4e", 0.3975, 0.6086, 0.0994]}, "method": {"name": "r²SCAN supercell at one k-point, searched from several starting structures in PBEsol, corrected for its size, and set against HSE06's band edges", "program": "VASP 6.6.1, with our DFT code for the band edges and the permittivity, and pydefect 0.10.1 for the correction", "known_error": "Twenty-four acceptors' levels were 0.26 eV from measured ones on average, and mostly too deep; formation energies were 0.5 eV off for Schottky and Frenkel pairs, nearly all in halides, and a like calculation of neutral oxygen vacancies was 0.8 eV off."}, "notes": ["Charges from +1 to −1 were calculated, in a supercell of 50 atoms whose images lie 9.8 Å apart. There, at one mean-value k-point, away from Γ, VASP relaxed nine defect structures with PBEsol, and then, with r²SCAN, the best at each charge that the defect held. A relaxation stops, often at its first step in the second functional, once it is predicted to gain under 4 meV more in the first or 8 meV in the second, and that gain is counted. One that runs out of steps may have up to 50 meV left. The size correction (after Kumagai and Oba) uses a static permittivity of 10.6 to 13.1 by axis. Of two sites it is on the one that is lowest at a charge of −1, by 0.63 eV in PBEsol. Its other charges were started only there, and on another site its levels may differ."], "caution": "Some of these results are doubtful; see the notes after them.", "values": {"host_band_gap_eV": 1.2, "stable_charges": [0, -1], "transition_levels": [{"charges": "0/-1", "above_valence_band_eV": 0.08, "below_conduction_band_eV": 1.12, "kind": "probably a shallow acceptor"}], "formation_energy_with_fermi_level_at_valence_band_top_eV": {"0": 1.21, "-1": 1.29}, "formation_energy_with_fermi_level_in_mid_gap_eV": 0.69, "growth_for_these_energies": {"favours_the_defect": "most", "chemical_potentials_from_elements_at_0_K_eV": {"Ge": 0.0, "P": -0.19}, "in_equilibrium_with": ["elemental Ge", "solid Mg₃P₂ from the Materials Project"]}, "unpaired_electrons": {"0": 1, "-1": 0}}, "structure": {"cell": {"a": 5.176, "b": 5.104, "c": 7.56, "beta": 98.76}, "sites": [["Mg", "2a", 0, 0, 0], ["P", "4e", 0.2536, 0.206, 0.7536], ["P", "4e", 0.3975, 0.6086, 0.0994]], "relaxed_in": "r²SCAN", "starting_structure": "a measured one from the Crystallography Open Database"}, "ground_state": {"method": "r²SCAN", "program": "our DFT code", "energy_above_hull_meV_per_atom": 0, "magnetic_order": "none"}, "notes_on_the_results": {"notes": ["Aligned by the mean electrostatic potential, HSE06's valence-band top lies 0.30 eV below r²SCAN's, and its conduction-band bottom 0.13 eV above r²SCAN's, whose gap is 0.78 eV with the supercell's settings. Unless it is said below, a deep level stays put while those edges move, so its depth changes by that edge's shift.", "At a charge of 0 the hole has a wide orbital made of the band's own states, so that hole's energy is counted from the valence-band top, and moves with it from r²SCAN to HSE06.", "At a charge of −1, it has 3 P at 2.34 to 2.39 Å and 1 Mg at 2.78 Å, where P had 3 P at 2.18 to 2.26 Å and 1 Mg at 2.88 Å. At a charge of 0, with one unpaired electron and 31% of the atoms' spin on four P and one Ge, it has 3 P at 2.33 to 2.38 Å and 1 Mg at 2.80 Å, where P had 3 P at 2.18 to 2.26 Å and 1 Mg at 2.88 Å.", "The level (0/−1) is probably shallow, since nearly all of its depth is the correction for the cell's size. Only the nearest neighbours are listed, so longer bonds may be left out.", "The remaining notes are on the crystal's structure and ground state.", "At its size, the gap in r²SCAN is typically 20 to 40% too narrow, by our tests, and can be under half the real one."]}, "run_times": {"this_property": ["Our DFT code, r²SCAN single point (10 atoms, 48 k-points): 5 s on 4 vCPUs (Intel Xeon 6975P-C).", "Our DFT code, HSE06 single point with band energies (10 atoms, 90 k-points, bands at 1 k-point): 37 s on 16 vCPUs (Intel Xeon).", "Our DFT code, r²SCAN single point with band energies (10 atoms, 96 k-points, bands at 4 k-points): 9 s on 4 vCPUs (Intel Xeon).", "Our DFT code, r²SCAN DFPT Γ-point phonons, permittivity and Born charges with their ground state (10 atoms, 120 k-points, further k-points of its own for the field's response): 48 s on 16 vCPUs (AMD EPYC).", "pydefect, finite-size charge corrections, 8 runs: 2 to 3 s each on 4 vCPUs (AMD EPYC), summing to 18 s.", "Its runs, timed or not, include those on the perfect crystal, and any on an element, but not those behind its hull of competing phases."]}}